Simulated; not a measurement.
{"formula": "LiZn", "space_group": "Fd-3m", "property": "relaxed structure and formation energy", "method": {"name": "r²SCAN", "program": "dft", "known_error": "On alloys and other crystals with few anions or none in our tests, it missed measured formation enthalpies by 0.05 eV per atom and volumes by 1.5% on average. Its competing phases and elements may have used one too. Put on one zero, their energies agreed within 0.13 meV per atom in nine of ten, but about one magnetic run in fifty ended in another state."}, "notes": ["A learned potential took the relaxation's first steps, and DFT finished it. No distortion of lower symmetry was looked for, except any that an order of spins or orbitals brings, so the crystal may be unstable against one.", "The hull is built from a list of measured and predicted phases of these elements, in the same method. Most of those were relaxed by a learned potential and then loosely by DFT, which in a few left the potential's cell as it was.", "The states at the Fermi level are averaged over about 0.1 eV.", "The formation energy is relative to bcc Li and hcp Zn."], "caution": "Some of these results are doubtful; see the notes after them.", "structure": {"origin_choice": 2, "cell": {"a": 6.095}, "sites": [["Li", "8a", 0.125, 0.125, 0.125], ["Zn", "8b", 0.375, 0.375, 0.375]], "relaxed_in": "r²SCAN", "before_relaxation": {"source": "a measured one from the Crystallography Open Database", "space_group": "Fd-3m", "origin_choice": 2, "cell": {"a": 6.234}, "sites": [["Li", "8a", 0.125, 0.125, 0.125], ["Zn", "8b", 0.375, 0.375, 0.375]]}}, "values": {"formation_energy_eV_per_atom": -0.21, "energy_above_hull_meV_per_atom": 0, "cohesive_energy_eV_per_atom": 1.73, "band_gap_eV": 0.0, "states_at_fermi_level_per_eV_per_atom": 0.29, "unenhanced_sommerfeld_coefficient_mJ_per_K2_per_mol_of_atoms": 0.69, "density_g_per_cm3": 4.24, "volume_Å3_per_atom": 14.15, "magnetic_order": "none", "dimensions_of_bonding": 3, "is_polar": false, "nearest_neighbours_Å": {"Li–Zn": 2.64}, "neighbours": {"Li": "10 Zn (4 at 2.64 and 6 at 3.05 Å) and 4 Li at 2.64 Å", "Zn": "10 Li (4 at 2.64 and 6 at 3.05 Å) and 4 Zn at 2.64 Å"}, "lowest_mixture_of_other_formulas": [{"formula": "Li4Zn5", "space_group": "P-3m1", "share_of_atoms": 0.75, "formation_energy_eV_per_atom": -0.208, "structure_is_from": "Alexandria"}, {"formula": "Li2Zn", "space_group": "Cmcm", "share_of_atoms": 0.25, "formation_energy_eV_per_atom": -0.129, "structure_is_from": "OQMD"}], "energy_above_that_mixture_meV_per_atom": -21}, "measured": ["Measured at an unlisted temperature: a = 6.234 Å (Kuriyama et al., Journal of Physics and Chemistry of Solids 40, 457, 1979; COD 1522318). The relaxed volume is 6.5% smaller.", "Measured: volume 15.14 Å³/atom (diffraction)."], "notes_on_the_results": {"notes": ["Its volume ends 7% smaller than in the measured structure from which it began, which is beyond the usual error.", "Learned potentials relaxed some other structures of this formula and put them higher, and DFT didn't calculate them, so one may still be lower. The nearest are in space groups C2, Pmma and Imma, and are estimated to lie about 45, 50 and 65 meV per atom higher.", "The relaxed crystal is itself among the listed phases, one from the Materials Project, and the Materials Project or the COD lists a sample in its space group.", "No lower state came from starting with parallel spins. The first, coarse run had moments, which died in the relaxation."]}, "run_times": {"relaxation_and_ground_state": ["r²SCAN single point, 4 runs (4 atoms): from 4 s (8×8×8 k-mesh, light settings) to 5 s (8×8×8 k-mesh, spin-polarised, light settings) on 4 vCPUs (AMD EPYC), summing to 18 s.", "r²SCAN relaxation, 2 runs (4 atoms, 4 steps): 8 s (9×9×9 k-mesh, spin-polarised) and 9 s (16×16×16 k-mesh) on 4 vCPUs (AMD EPYC).", "r²SCAN single point with band energies (4 atoms, 9×9×9 k-mesh, bands at 132 k-points): 8 s on 4 vCPUs (AMD EPYC).", "Together these used 2.9 vCPU-minutes."]}}